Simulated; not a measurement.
{"formula": "BiSbTe3", "space_group": "P2/m", "property": "point defect", "of": {"defect": "Pr on Bi's site"}, "method": {"name": "HSE06 supercell at one k-point, with the atoms relaxed from where r²SCAN+rVV10 left them after a search in PBEsol, and corrected for its size, with r²SCAN+rVV10's changes of energy in a larger supercell of 100 atoms, with the 4f electrons of Pr held in the core, as many as Pr³⁺ has", "program": "VASP 6.6.1, with our DFT code for the band gap and the permittivities, and pydefect 0.10.1 for the correction", "known_error": "This sort of defect wasn't checked systematically, but donors' levels deeper than 0.1 eV were 0.3 eV from measured ones on average, and anion vacancies' 0.5 eV; any level at which the 4f shell of Pr gains or loses an electron is missing, and so is any charge that needs one; those tests had no larger supercell and no relaxation in the hybrid."}, "notes": ["The 4f electrons of Pr are held in the core, so any band edge, level or trapping that they would bring is left out.", "An electron that might trap itself beside it wasn't sought. Only the nearest neighbours are listed, so longer bonds may be left out.", "The remaining notes are on the crystal's structure and ground state.", "The ground state's two gaps alone don't show whether spin–orbit coupling has inverted the bands.", "Without spin–orbit coupling, the gap in r²SCAN+rVV10 of a compound of Pb, Bi or Po can be far wider than the real one, as it is in PbTe and Bi₂Te₃.", "With spin–orbit coupling a gap in r²SCAN+rVV10 is usually too narrow, unless the bands are inverted, so it needn't be nearer the real one than the gap without."], "caution": "Some of these results are doubtful; see the notes after them.", "structure": {"cell": {"a": 7.521, "b": 4.338, "c": 10.715, "beta": 103.49}, "sites": [["Bi", "2m", 0.3964, 0, 0.1946], ["Sb", "2n", 0.1015, 0.5, 0.8087], ["Te", "1a", 0, 0, 0], ["Te", "1e", 0.5, 0.5, 0], ["Te", "2m", 0.207, 0, 0.6467], ["Te", "2n", 0.2762, 0.5, 0.3593]], "relaxed_in": "r²SCAN+rVV10", "starting_structure": "an ordered model of a disordered alloy, made by putting other elements into a structure from the Materials Project or the Crystallography Open Database and relaxing it with the learned potential PET-OMat"}, "values": {"host_band_gap_eV": 0.64, "stable_charges": [0], "transition_levels": []}, "ground_state": {"method": "r²SCAN+rVV10", "program": "our DFT code", "energy_above_hull_meV_per_atom": 0, "magnetic_order": "none"}, "notes_on_the_results": {"notes": ["Charges from +2 to −2 were calculated, in a supercell of 50 atoms whose images lie 11.5 Å apart. There, at one mean-value k-point, away from Γ, VASP relaxed 31 defect structures with PBEsol, and then, with r²SCAN+rVV10, the best at each charge that the defect held. A relaxation stops, often at its first step in the second functional, once it is predicted to gain under 4 meV more in the first or 8 meV in the second, and that gain is counted. One that runs out of steps may have up to 50 meV left. The size correction (after Kumagai and Oba) uses a static permittivity of 23 to 154 by axis, from our DFT code's perturbation theory with r²SCAN. That functional gives this crystal a direct gap of only 0.49 eV, so the permittivity is a rough one, from a coarse k-mesh that avoids the points of high symmetry.", "VASP then relaxed the perfect cell and two of the defect's structures in HSE06, on the same lattice but without dispersion forces. The perfect cell's atoms moved by up to 0.06 Å, which gained 0.09 eV, and the defect's structures were given the same moves beforehand. The valence-band top is the perfect cell's highest level, moved by r²SCAN's step from its k-point to the true top. The gap of 0.64 eV is HSE06's by our DFT code on r²SCAN's structure, plus the 0.01 eV by which relaxing widened it at the cell's k-point. These values leave out spin–orbit coupling, which narrows the ground state's gap by 0.37 eV.", "With r²SCAN+rVV10, VASP also relaxed the states that are stable or nearly so in a larger supercell, of 100 atoms whose images lie 15.1 Å apart, and corrected them likewise. That changed their energies by +0.06 eV at 0. HSE06 wasn't run in that cell, and its energies at those charges are given the same changes.", "The defect is neutral at every Fermi level, with no level found in the gap. No positive state was found to be stable in the gap (though the crossing (+2/0) lies only 0.46 eV inside the valence band). No negative state was found to be stable in the gap.", "Counting from the valence-band top, the study from r²SCAN+rVV10's energies, in HSE06's gap of 0.63 eV on r²SCAN's structure, has no level in the gap.", "At a charge of 0, it has 6 Te at 3.14 to 3.17 Å, where Bi had 6 Te at 3.05 to 3.21 Å.", "The defect's own relaxation in HSE06 gained 0.05 eV at +2 and 0.01 eV at 0."]}, "run_times": {"this_property": ["Our DFT code, r²SCAN single point, 2 runs (10 atoms): 9 s (30 k-points) and 19 s (120 k-points) on 4 vCPUs (AMD EPYC).", "Our DFT code, r²SCAN single point with band energies (10 atoms, 72 k-points, bands at 124 k-points): 15 s on 16 vCPUs (AMD EPYC).", "Our DFT code, r²SCAN single point with band energies, 3 runs (10 atoms): from 14 s (70 k-points, bands at 4 k-points) to 20 s (72 k-points, bands at 33 k-points) on 4 vCPUs (AMD EPYC), summing to 49 s.", "Our DFT code, HSE06 single point with band energies (10 atoms, 50 k-points, bands at 7 k-points): 4.8 min on 16 vCPUs (AMD EPYC).", "Our DFT code, r²SCAN DFPT permittivity and Born charges with their ground state (10 atoms, 30 k-points): 2.0 min on 16 vCPUs (AMD EPYC).", "Our DFT code, r²SCAN DFPT Γ-point phonons with their ground state (10 atoms, 30 k-points): 6.3 min on 16 vCPUs (AMD EPYC).", "pydefect, finite-size charge corrections, 32 runs: 2 to 4 s each on 4 vCPUs, summing to 91 s.", "Its runs, timed or not, include those on the perfect crystal, and the semilocal search for the defect's structures."]}}